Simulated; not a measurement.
{"formula": "Bi4SnS7", "space_group": "Cm", "property": "Mössbauer parameters", "of": {"nucleus": "119Sn"}, "method": {"name": "r²SCAN+rVV10", "program": "dft", "known_error": "In our tests its isomer shifts missed 27 measured ones by 0.12 mm/s on average, and its splittings were typically a quarter off, and too large for tin(II)."}, "notes": ["The parameters are for atoms at rest. Velocities are for the γ ray of 23.87 keV. The splitting has the sign of eQVzz, for the excited level's tabulated quadrupole moment Q of −132 mb (Stone, IAEA, INDC(NDS)-0833, 2021).", "The isomer shift is against CaSnO₃ or SnO₂, from the density at the nucleus by a straight line that is fitted to the measured shifts of 27 sites. How well it ranks similar crystals hasn't been tested.", "Spin–orbit coupling is left out, which can move the gradients at and beside Bi and Sn. In our tests it moved some heavy elements' by next to nothing, and Bi's in Bi₂Se₃ by over half.", "The remaining notes are on the crystal's structure and ground state.", "Without spin–orbit coupling, the gap in r²SCAN+rVV10 of a compound of Pb, Bi or Po can be far wider than the real one, as it is in PbTe and Bi₂Te₃.", "With spin–orbit coupling a gap in r²SCAN+rVV10 is usually too narrow, so it needn't be nearer the real one than the gap without."], "caution": "The crystal's structure or ground state is in some doubt; see the notes after the results.", "values": {"sites": {"Sn": {"isomer_shift_mm_per_s": 3.68, "quadrupole_splitting_mm_per_s": 0.2, "Vzz_1e21_V_per_m2": -2.45, "asymmetry": 0.11, "Vzz_axis": "at 33° to its shortest bond (to S)"}}}, "structure": {"cell": {"a": 13.309, "b": 3.944, "c": 11.829, "beta": 103.16}, "sites": [["Bi", "2a", 0, 0, 0], ["Bi", "2a", 0.1171, 0, 0.4364], ["Bi", "2a", 0.3113, 0, 0.1896], ["Bi", "2a", 0.6856, 0, 0.8164], ["Sn", "2a", 0.8733, 0, 0.5639], ["S", "2a", 0.0433, 0, 0.7807], ["S", "2a", 0.2571, 0, 0.642], ["S", "2a", 0.348, 0, 0.9546], ["S", "2a", 0.5078, 0, 0.5071], ["S", "2a", 0.6591, 0, 0.0437], ["S", "2a", 0.7468, 0, 0.349], ["S", "2a", 0.9581, 0, 0.2201]], "relaxed_in": "r²SCAN+rVV10", "starting_structure": "a calculated one from the Alexandria database"}, "ground_state": {"method": "r²SCAN+rVV10", "program": "dft", "energy_above_hull_meV_per_atom": 49, "magnetic_order": "none"}, "notes_on_the_results": {"notes": ["By Löwdin's projections, Sn's valence shell holds 1.83 s and 1.67 p electrons, of which the p orbital along the axis of Vzz holds 0.58 electrons, and the two across it 0.55 each on average. These counts move charge from anions to cations, so they compare only between sites with like neighbours, and to about 0.03 electron. In our tests an imbalance of under 0.2 electron followed the gradient poorly. In a few test crystals an s electron was worth about +3.6 mm/s of shift, and a p electron −0.4.", "The remaining notes are on the crystal's structure and ground state.", "Another structure of this formula, one built by analogy with a form of SnSb₄S₇, in space group P2_1/m, lies 23 meV per atom below the crystal.", "Spin–orbit coupling takes the ground state's density of states at the Fermi level from 0.00 to 0.04 per eV per atom."]}, "run_times": {"this_property": ["r²SCAN+rVV10 single point with electric field gradients (12 atoms, 150 k-points): 16 s on 16 vCPUs (AMD EPYC).", "r²SCAN+rVV10 single point (12 atoms, 150 k-points): 15 s on 16 vCPUs (AMD EPYC).", "Together these used 8.3 vCPU-minutes."]}}